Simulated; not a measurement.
{"film": "amorphous In–Ga oxide (In:Ga = 1:2)", "defect": "an oxygen vacancy", "method": "Plane-wave PAW DFT in VASP 6.6.1, with the potentials In_d, Ga_d_GW, Zn, O and H, at 450 eV, in a periodic amorphous cell of about 72 metal atoms, made self-consistent at the one k-point (¼, ¼, ¼). Each run begins with a rough one in PBEsol, which in a charged cell gives a BRMIX warning, as it starts from neutral atoms. Every run is a single point at a structure that r²SCAN relaxed in our DFT code, in a cell that a learned potential had quenched. A defect's structure is a minimum from a search about one site. It needn't be the lowest there, nor its charge the stable one. The cell has one defect for about 100 O, and a uniform background cancels any charge. Its O are matched to the perfect film's by the least movement, which also names any vacant site, and a distance from the defect is from the nearest of that site and its H. The O K edge is the absorption of X-rays by one O's 1s electron, in the dipole approximation, as the mean of three polarisations. The cell is made self-consistent, without spin, with a whole 1s electron or half of one taken from that O and from the cell, in the meta-GGA r²SCAN or LAK. With that density held, the empty levels are found at four special k-points. A line's energy is its level, plus the cost in total energy of the whole hole in the same functional, plus one constant for each method, which puts crystalline ZnO's highest peak at 537.6 eV, the median of seven published spectra, which span 1.1 eV. Lines are Gaussians, 1 eV wide at half height, and there are no vibrations or excitations of a second electron. Everything is for 528 to 548 eV. The edge is where the cross-section first reaches 0.25 Mb, the mean energy is weighted by it, and a peak is a maximum that stands out by 3% of the highest. An initial-state shift is the depth of r²SCAN's 1s level with no hole, less the mean in the perfect cell. For that, the levels of the half of the atoms that lie furthest from the defect are aligned with the perfect cell's. The O is the hydroxyl's, or at a vacancy the one within 4 Å whose level the vacancy changes most, up or down. It's compared with the O at the same site of the perfect film. A film's spectrum would be the mean over all its O. The initial-state shifts aren't corrected for the charged defect's periodic images or background. In, Ga and Zn count as bonded to O within 2.65, 2.35 and 2.5 Å, and to H within 2.45, 2.2 and 2.25, and H to O within 1.3.", "film's_making": "The film is modelled by 8 cubic, periodic and stoichiometric cells of 180 atoms, with no surface and no hydrogen of their own. A learned potential cooled each from a melt, at 10 K/ps from 1,900 to 700 K, at no pressure. r²SCAN relaxed the cells to zero pressure, though a cube keeps a shear stress of about 1 GPa, and aged them: it put a vacancy (neutral, and +2) or a proton at each O, or a hydride beside each metal atom, relaxed, undid that and relaxed again, and kept any form that was over 0.04 eV lower with no O–O or metal–metal bond. A wider search can still find lower ones. A sputtered or ALD film isn't made so, and its structure may differ.", "known_errors": "At three sites in r²SCAN with a whole hole, a 3×3×3 mesh in place of the four k-points changed the cross-section by 1% on average, and moved the edge and peaks by at most 0.1 eV, though a faint peak can come or go. No larger cell was tried, and no second code has repeated a spectrum.", "lab_check": "Six measured peaks of crystalline β-Ga₂O₃, In₂O₃ and Mg(OH)₂ were compared with our nearest ones. On the scale that we had fixed beforehand, from the highest peaks of ZnO and MgO, r²SCAN's with a whole hole were 1.0 eV off on average, or 30% of the peaks' spacing, which misses our bar of 15%. That matched different peaks of MgO, so after seeing the spectra we set the scale here on ZnO alone. On it the miss is 0.5 eV (15%) with a whole hole in either functional, which is no fresh test. Half a hole does as well on the oxides, but gives no separate first peak in the hydroxide. The heights weren't checked, and we found no measured spectrum of a film like these or of a defect.", "series": "O K edges: oxygen vacancies in amorphous In–Ga oxide (In:Ga = 1:2)", "cell": {"name": "cell 1, site 140, from a later search", "atoms_with_no_defect": "In24 Ga48 O108", "side_Å": 13.02, "film's_density_g/cm³": 5.82}, "charge": "+2", "metals_about_the_vacant_site_in_the_perfect_film": "InGa2", "atoms_within_4_Å_of_the_defect_or_described_below,_by_their_numbers_in_this_cell,_xyz_in_Å": "the vacant site: 0.00 0.00 0.00; O 168: 0.19 -0.03 1.90; Ga 69: -1.48 0.42 1.43; O 96: -1.94 1.02 -0.32; Ga 24: -0.41 -2.19 -0.19; O 160: -1.93 -1.41 0.76; O 130: 1.42 -1.94 -0.94; In 22: -0.12 2.05 -2.10; O 178: 0.49 -2.63 1.37; O 115: -1.59 -1.68 -1.95; O 125: 1.41 2.70 -0.99; O 121: -0.31 2.53 2.13; In 8: -3.15 -0.64 -0.89; Ga 39: 0.91 1.28 2.96; Ga 37: 0.71 -1.71 2.98; O 111: 0.76 -1.00 -3.32; O 177: -1.57 1.05 -3.08; In 5: 3.46 -0.95 -0.73; Ga 50: -1.03 -0.68 -3.48; In 0: 0.53 3.76 0.62; O 133: 3.73 0.68 0.66; O 134: -2.79 1.14 2.46; O 158: -1.39 3.59 -0.64; Ga 44: -2.88 2.40 -1.19; O 175: 2.20 -0.37 3.31", "about_this_form": ["A wider search in r²SCAN has since found a lower form at this site and charge."], "O": "atom 134", "is": "the most changed O within 4 Å", "neighbours_(and_how_many_O_each_metal_has)": "Ga at 1.82 Å (4 O), Ga at 1.85 Å (4 O), In at 2.16 Å (6 O)", "from_the_defect_Å": 3.89, "in_the_perfect_film": "Ga at 1.85 Å (5 O), Ga at 1.91 Å (6 O), In at 2.07 Å (6 O)", "moved_from_there_Å": 0.06, "initial-state_shift_in_r²SCAN_eV": 0.34, "of_which_the_change_from_the_perfect_film_eV": 0.88, "absorption_in_the_perfect_film": {"cross-section_in_Mb_at_every_0.5_eV_from_528_eV": {"r²SCAN, whole hole": "0.00 0.00 0.00 0.00 0.00 0.01 0.04 0.10 0.20 0.34 0.56 0.80 0.80 0.76 0.78 0.66 0.57 0.56 0.57 0.65 0.78 0.86 0.87 0.84 0.85 0.88 0.83 0.70 0.58 0.51 0.46 0.40 0.36 0.38 0.40 0.36 0.35 0.35 0.34 0.33 0.31", "r²SCAN, half a hole": "0.00 0.00 0.00 0.00 0.01 0.03 0.07 0.13 0.21 0.32 0.53 0.72 0.71 0.76 0.83 0.71 0.61 0.57 0.59 0.69 0.80 0.89 0.93 0.95 1.02 1.02 0.95 0.93 0.88 0.78 0.66 0.52 0.47 0.50 0.47 0.45 0.45 0.43 0.41 0.39 0.36", "LAK, whole hole": "0.00 0.00 0.00 0.00 0.00 0.01 0.04 0.10 0.20 0.33 0.56 0.79 0.77 0.74 0.77 0.65 0.57 0.56 0.56 0.63 0.75 0.83 0.84 0.82 0.80 0.83 0.77 0.67 0.56 0.49 0.44 0.40 0.36 0.38 0.40 0.36 0.35 0.34 0.33 0.32 0.30"}, "peaks_in_eV_(and_Mb)": {"r²SCAN, whole hole": "533.7 (0.83), 534.8 (0.79), 538.8 (0.87), 540.5 (0.88), 544.8 (0.40)", "r²SCAN, half a hole": "534.9 (0.83), 540.2 (1.04), 544.5 (0.50)", "LAK, whole hole": "533.7 (0.81), 534.9 (0.77), 538.8 (0.85), 540.4 (0.83), 544.9 (0.40)"}, "edge_eV": {"r²SCAN, whole hole": 532.21, "r²SCAN, half a hole": 532.23, "LAK, whole hole": 532.22}, "mean_energy_eV": {"r²SCAN, whole hole": 539.11, "r²SCAN, half a hole": 539.51, "LAK, whole hole": 539.1}}, "absorption_with_the_defect": {"cross-section_in_Mb_at_every_0.5_eV_from_528_eV": {"r²SCAN, whole hole": "0.00 0.00 0.00 0.00 0.00 0.00 0.01 0.03 0.09 0.23 0.43 0.74 1.14 1.21 0.90 0.64 0.65 0.83 0.79 0.71 0.75 0.76 0.79 0.77 0.74 0.80 0.77 0.62 0.46 0.37 0.32 0.29 0.28 0.29 0.29 0.29 0.29 0.31 0.32 0.33 0.33", "r²SCAN, half a hole": "0.00 0.00 0.00 0.00 0.00 0.00 0.02 0.06 0.13 0.22 0.32 0.53 0.88 1.07 0.96 0.78 0.82 0.94 0.85 0.82 0.86 0.88 0.93 0.89 0.90 1.03 1.07 0.88 0.65 0.51 0.44 0.39 0.36 0.36 0.36 0.35 0.35 0.36 0.37 0.38 0.36", "LAK, whole hole": "0.00 0.00 0.00 0.00 0.00 0.00 0.01 0.03 0.10 0.23 0.42 0.73 1.13 1.19 0.88 0.63 0.65 0.82 0.77 0.68 0.71 0.72 0.76 0.74 0.69 0.76 0.75 0.60 0.46 0.37 0.31 0.28 0.28 0.29 0.29 0.29 0.29 0.30 0.32 0.32 0.31"}, "peaks_in_eV_(and_Mb)": {"r²SCAN, whole hole": "534.3 (1.25), 536.6 (0.84), 539.1 (0.80), 540.7 (0.81)", "r²SCAN, half a hole": "534.5 (1.07), 536.5 (0.94), 539.0 (0.93), 540.8 (1.08)", "LAK, whole hole": "534.3 (1.23), 536.6 (0.83), 539.1 (0.76), 540.7 (0.77)"}, "edge_eV": {"r²SCAN, whole hole": 532.56, "r²SCAN, half a hole": 532.7, "LAK, whole hole": 532.55}, "mean_energy_eV": {"r²SCAN, whole hole": 538.72, "r²SCAN, half a hole": 539.15, "LAK, whole hole": 538.7}}, "change_from_the_perfect_film_eV": {"edge": {"r²SCAN, whole hole": 0.35, "r²SCAN, half a hole": 0.46, "LAK, whole hole": 0.32}, "mean energy": {"r²SCAN, whole hole": -0.4, "r²SCAN, half a hole": -0.36, "LAK, whole hole": -0.4}}, "run_times": ["r²SCAN ground state, with core levels and field gradients, in VASP, 2 runs (179 to 180 atoms): 533 to 691 s each on 16 vCPUs (AMD EPYC, Intel Xeon).", "r²SCAN single point with a core hole, and its absorption at that density, in VASP, 2 runs (179 to 180 atoms): 3,018 to 4,816 s each on 16 vCPUs (Intel Xeon).", "r²SCAN single point with half a core hole, and its absorption at that density, in VASP, 2 runs (179 to 180 atoms): 2,397 to 2,677 s each on 16 vCPUs (AMD EPYC, Intel Xeon).", "LAK single point with a core hole, and its absorption at that density, in VASP, 2 runs (179 to 180 atoms): 3,401 to 3,535 s each on 16 vCPUs (AMD EPYC).", "LAK ground state, with core levels and field gradients, in VASP, 2 runs (179 to 180 atoms): 874 to 893 s each on 16 vCPUs (AMD EPYC, Intel Xeon)."]}